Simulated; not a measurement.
{"material": "amorphous Si₅₈Ba₂₁La₂₁ oxynitride with 38% N", "family": "silicate glasses and oxynitrides", "design": {"base": "Si", "second": "Ba", "second_percent": 21, "third": "La", "third_percent": 21, "fourth": null, "fourth_percent": 0, "nitrogen": 38}, "nominal_atomic_percent": {"Ba": 8.69, "La": 8.69, "N": 22.27, "O": 36.34, "Si": 24.01}, "method": "One cell of this glass, which learned potentials quenched from the melt and DFT then relaxed. One cell's values scatter about the glass's. Springs kept the hot anions from pairing. So fast a quench leaves more disorder than a real glass has, and the composition may really crystallise or unmix. VASP then calculated the cells in r²SCAN+rVV10 at one k-point, without spin. A cell counts as relaxed if no force is over 0.15 eV/Å. A learned potential proposes how the ions follow a strain or a field, and directions in which it slides are pinned. That can leave one cell's modulus a fifth too high. The moduli are Voigt's averages, an upper bound. Neighbours are counted within 1.32 times the cation's usual distance to its three nearest anions, and their means are over the cations. The mean bond length averages each kind of bond's median. The formation energy is from the elements' crystals and molecules, whose runs had their own cutoff and k-meshes, with no correction. The electrons' responses are plain r²SCAN's. The spectrum is of independent electrons on a finer mesh, with the empty bands raised by HSE06's shift. Tauc's line is fitted where α is 30,000 to 200,000 per cm, and no gap is given where it ends well below the cells' lowest transitions. The index is at 633 nm, from ε∞ in a finite field, with that spectrum's dispersion.", "check_against_measurements": {"summary": "Against measurements on dense films and bulk glasses of oxides and oxynitrides, this method's mean error, and its root-mean-square error in a change, were: density 1% low and 5% (45 cases); Young's modulus 18% low and 21% (29 cases); index 1% high and 3% (34 cases); dielectric constant κ 3% low and 37% (76 cases); Tauc gap 13% low and 23% (31 cases, and 1 with no value). Over amorphous materials of all sorts, they were 1% high and 2% for 50 bond lengths, and 1% high and 13% for 53 coordination numbers. No formation energy or thermal conductivity was compared.", "properties": {"density": {"bar": "met", "least_change_taken_as_resolved": "12%"}, "Young's modulus": {"bar": "missed, with an error in a change of 21% (23% among films), against a bar of 11% and 64% for predicting no change", "least_change_taken_as_resolved": "26%"}, "refractive index": {"bar": "missed, with an error in a change of 4.1% among films, against a bar of 3.5% and 19% for predicting no change", "least_change_taken_as_resolved": "7%"}, "dielectric constant κ": {"bar": "missed, with an error in a change of 37% (45% among films), against a bar of 15% and 90% for predicting no change", "least_change_taken_as_resolved": "57%"}, "Tauc gap": {"bar": "missed, with an error in a change of 23%, against a bar of 9% and 39% for predicting no change", "least_change_taken_as_resolved": "26%"}, "mean bond length": {"bar": "missed, with an error in a change of 2.7% among films, against a bar of 2% and 22% for predicting no change", "least_change_taken_as_resolved": "4%"}, "mean coordination number": {"bar": "missed, with an error in a change of 13% (15% among films), against a bar of 10% and 69% for predicting no change", "least_change_taken_as_resolved": "17%"}}}, "atoms_in_the_cell": {"Ba": 9, "La": 8, "N": 22, "O": 36, "Si": 24}, "density_g_per_cm3": 4.578, "youngs_modulus_gpa": 115.269, "mean_coordination": 5.634, "mean_bond_length_angstrom": 2.299, "formation_energy_ev_per_atom": -2.552, "bulk_modulus_gpa": 89.826, "shear_modulus_gpa": 44.812, "failures": [], "structure_from_the_learned_potential": {"cubic_cell_side_angstrom": 11.244, "positions_angstrom": {"Ba": [[4.079, 9.428, 2.525], [10.914, 9.381, 2.815], [5.357, 7.061, 5.591], [7.609, 1.009, 8.122], [3.58, 3.676, 8.914], [10.91, 3.859, 5.146], [4.9, 5.482, 1.452], [3.641, 10.366, 7.26], [7.584, 10.335, 0.167]], "La": [[7.532, 10.462, 4.738], [7.77, 3.303, 11.046], [3.137, 3.965, 5.103], [2.379, 1.769, 1.79], [6.676, 7.334, 9.508], [0.224, 8.877, 9.342], [10.564, 5.377, 9.186], [7.953, 4.773, 3.722]], "N": [[10.755, 8.263, 5.178], [0.612, 1.244, 10.96], [4.32, 8.396, 9.148], [11.176, 7.189, 0.067], [6.089, 1.307, 0.324], [1.533, 5.633, 3.824], [2.319, 8.507, 4.678], [9.329, 1.374, 10.384], [1.512, 8.465, 7.28], [0.225, 6.015, 6.94], [9.611, 5.52, 1.95], [9.616, 0.578, 4.382], [4.781, 1.17, 2.855], [2.725, 7.884, 11.042], [9.338, 10.492, 6.798], [0.112, 3.126, 8.877], [9.406, 2.989, 2.723], [6.122, 1.371, 5.394], [10.245, 3.765, 11.226], [0.798, 10.738, 5.503], [3.323, 1.485, 10.706], [2.144, 10.279, 9.858]], "O": [[6.535, 5.789, 7.751], [2.052, 5.616, 0.991], [3.04, 6.015, 6.479], [5.749, 4.186, 4.708], [1.965, 11.048, 3.003], [5.154, 10.295, 4.692], [7.247, 8.793, 6.446], [6.871, 6.654, 2.986], [7.996, 9.316, 8.925], [10.019, 0.493, 1.704], [1.695, 3.15, 6.733], [3.889, 6.856, 3.329], [4.491, 10.291, 11.226], [10.816, 1.538, 6.733], [7.308, 3.413, 6.687], [9.2, 5.932, 5.417], [7.031, 9.305, 2.698], [8.851, 7.984, 1.494], [3.127, 3.862, 2.549], [1.782, 1.119, 8.378], [4.629, 3.175, 6.752], [5.322, 0.351, 9.11], [1.643, 7.828, 2.223], [4.497, 5.853, 10.087], [6.52, 3.346, 1.94], [3.32, 0.766, 5.162], [6.304, 3.495, 9.192], [2.14, 6.389, 8.876], [8.693, 6.359, 10.659], [1.383, 2.024, 4.149], [0.624, 3.718, 2.083], [8.614, 4.298, 8.733], [7.59, 0.977, 2.597], [9.496, 7.718, 7.54], [6.361, 7.784, 0.646], [10.364, 10.079, 11.02]], "Si": [[4.859, 0.664, 4.486], [9.63, 6.698, 0.731], [6.145, 1.724, 1.996], [4.83, 0.666, 10.615], [9.218, 1.343, 2.926], [10.432, 0.151, 5.843], [1.986, 0.705, 9.992], [1.758, 6.739, 7.208], [1.488, 7.149, 0.74], [7.15, 4.335, 8.066], [8.554, 9.1, 7.386], [3.456, 7.015, 9.7], [0.774, 2.213, 7.654], [2.308, 7.159, 3.707], [10.277, 3.998, 1.653], [1.012, 8.93, 5.672], [10.723, 2.471, 10.271], [10.382, 0.396, 0.088], [3.456, 9.333, 10.336], [10.254, 6.974, 6.133], [1.795, 4.803, 2.407], [1.801, 0.495, 4.484], [7.265, 7.871, 2.006], [5.942, 2.992, 5.831]]}}, "structure_relaxed_by_dft": {"cubic_cell_side_angstrom": 11.23, "positions_angstrom": {"Ba": [[4.086, 9.404, 2.508], [10.901, 9.368, 2.8], [5.364, 7.081, 5.585], [7.642, 1.045, 8.139], [3.588, 3.669, 8.9], [10.895, 3.856, 5.118], [4.905, 5.467, 1.453], [3.643, 10.377, 7.249], [7.606, 10.342, 0.194]], "La": [[7.519, 10.447, 4.749], [7.768, 3.327, 11.036], [3.146, 3.972, 5.083], [2.375, 1.745, 1.781], [6.662, 7.343, 9.496], [0.226, 8.871, 9.324], [10.553, 5.386, 9.175], [7.929, 4.762, 3.733]], "N": [[10.709, 8.261, 5.183], [0.634, 1.25, 10.96], [4.302, 8.386, 9.113], [11.143, 7.144, 0.041], [6.1, 1.304, 0.312], [1.511, 5.614, 3.798], [2.272, 8.502, 4.638], [9.339, 1.365, 10.384], [1.51, 8.447, 7.255], [0.207, 6.013, 6.926], [9.611, 5.508, 1.971], [9.581, 0.589, 4.403], [4.778, 1.156, 2.84], [2.703, 7.87, 11.006], [9.339, 10.494, 6.827], [0.134, 3.141, 8.883], [9.396, 2.987, 2.735], [6.126, 1.35, 5.373], [10.233, 3.775, 11.21], [0.787, 10.735, 5.501], [3.339, 1.493, 10.68], [2.138, 10.272, 9.85]], "O": [[6.556, 5.805, 7.736], [2.04, 5.586, 0.958], [3.035, 6.02, 6.446], [5.722, 4.166, 4.69], [1.958, 11.033, 2.996], [5.133, 10.26, 4.693], [7.213, 8.829, 6.509], [6.864, 6.644, 2.986], [8.027, 9.321, 8.975], [10.015, 0.485, 1.725], [1.7, 3.17, 6.723], [3.88, 6.833, 3.335], [4.489, 10.28, 11.204], [10.801, 1.558, 6.735], [7.288, 3.406, 6.672], [9.149, 5.925, 5.434], [7.045, 9.3, 2.717], [8.837, 7.97, 1.481], [3.13, 3.847, 2.526], [1.777, 1.118, 8.364], [4.614, 3.142, 6.736], [5.339, 0.347, 9.078], [1.633, 7.803, 2.197], [4.506, 5.852, 10.076], [6.519, 3.344, 1.936], [3.317, 0.765, 5.142], [6.293, 3.528, 9.187], [2.131, 6.357, 8.856], [8.636, 6.3, 10.67], [1.374, 2.031, 4.147], [0.629, 3.683, 2.06], [8.628, 4.264, 8.698], [7.583, 0.966, 2.585], [9.467, 7.708, 7.553], [6.331, 7.792, 0.656], [10.395, 10.058, 11.044]], "Si": [[4.857, 0.65, 4.469], [9.606, 6.665, 0.735], [6.14, 1.718, 1.981], [4.842, 0.668, 10.588], [9.202, 1.343, 2.936], [10.414, 0.164, 5.852], [1.997, 0.712, 9.982], [1.747, 6.721, 7.193], [1.472, 7.124, 0.713], [7.153, 4.341, 8.048], [8.549, 9.113, 7.42], [3.451, 7.002, 9.673], [0.782, 2.233, 7.651], [2.291, 7.138, 3.689], [10.263, 3.985, 1.654], [0.99, 8.922, 5.658], [10.72, 2.475, 10.267], [10.398, 0.397, 0.105], [3.449, 9.321, 10.312], [10.211, 6.97, 6.136], [1.789, 4.781, 2.383], [1.792, 0.499, 4.484], [7.254, 7.866, 2.006], [5.929, 2.966, 5.814]]}}, "run_times": ["melt and quench on the learned potential PET-MAD-S 1.6 (with VASP's single points, to correct its pressure), 6 runs (99 to 104 atoms): 7,691 to 8,423 s each on 4 vCPUs (AMD EPYC).", "r²SCAN+rVV10 relaxation in VASP, 6 runs (99 to 104 atoms): 470 to 3,999 s each on 16 vCPUs (AMD EPYC).", "r²SCAN response to a field in VASP, 4 runs (101 to 104 atoms): 1,379 to 2,507 s each on 16 vCPUs (AMD EPYC).", "r²SCAN+rVV10 force constants in VASP, 4 runs (101 to 104 atoms): 521 to 1,405 s each on 16 vCPUs (AMD EPYC).", "r²SCAN+rVV10 elastic constants in VASP, 5 runs (99 to 104 atoms): 786 to 1,937 s each on 16 vCPUs (AMD EPYC).", "HSE06 levels in VASP, 4 runs (101 to 104 atoms): 221 to 323 s each on 16 vCPUs (AMD EPYC).", "r²SCAN optical spectrum in VASP, 4 runs (101 to 104 atoms): 887 to 1,537 s each on 16 vCPUs (AMD EPYC, Intel Xeon).", "r²SCAN+rVV10 elastic constants in VASP, with no result: 818 s on 16 vCPUs (Intel Xeon)."]}